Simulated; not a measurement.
{"formula": "LaCuOSe", "space_group": "P4/nmm", "property": "point defect", "of": {"defect": "N on Se's site"}, "method": {"name": "r²SCAN supercell at one k-point, searched from several starting structures in PBEsol, corrected for its size, and set against HSE06's band edges", "program": "VASP 6.6.1, with our DFT code for the band edges and the permittivity, and pydefect 0.10.1 for the correction", "known_error": "Twenty-four acceptors' levels were 0.26 eV from measured ones on average, and mostly too deep; formation energies were 0.5 eV off for Schottky and Frenkel pairs, nearly all in halides, and a like calculation of neutral oxygen vacancies was 0.8 eV off."}, "notes": ["Charges from +1 to −1 were calculated, in a supercell of 64 atoms whose images lie 11.5 Å apart. There, at one mean-value k-point, away from Γ, VASP relaxed nine defect structures with PBEsol, and then, with r²SCAN, the best at each charge that the defect held. A relaxation stops, often at its first step in the second functional, once it is predicted to gain under 4 meV more in the first or 8 meV in the second, and that gain is counted. One that runs out of steps may have up to 50 meV left. The size correction (after Kumagai and Oba) uses a static permittivity of 17 to 21 by axis.", "N₂ and O₂ are taken as no richer than at 1000 K and 1 bar, and all else is at 0 K.", "The remaining notes are on the crystal's structure and ground state.", "r²SCAN puts Cu's and Ag's filled d levels too high, so such a compound's gap is typically 0.6 to 1.1 eV too narrow, and can close."], "caution": "Some of these results are doubtful; see the notes after them.", "values": {"host_band_gap_eV": 2.71, "stable_charges": [0, -1], "transition_levels": [{"charges": "0/-1", "above_valence_band_eV": 0.88, "below_conduction_band_eV": 1.83}], "formation_energy_with_fermi_level_at_valence_band_top_eV": {"+1": 3.75, "0": 3.69, "-1": 4.57}, "formation_energy_with_fermi_level_in_mid_gap_eV": 3.21, "growth_for_these_energies": {"favours_the_defect": "most", "chemical_potentials_from_elements_at_0_K_eV": {"N": -1.03, "Se": -0.81}, "in_equilibrium_with": ["elemental Cu", "N₂ gas at 1000 K and 1 bar", "solid La₂O₂Se from the Materials Project"]}, "unpaired_electrons": {"0": 1, "-1": 0}}, "structure": {"origin_choice": 2, "cell": {"a": 4.057, "c": 8.815}, "sites": [["La", "2c", 0.25, 0.25, 0.3596], ["Cu", "2a", 0.75, 0.25, 0], ["O", "2b", 0.75, 0.25, 0.5], ["Se", "2c", 0.25, 0.25, 0.8331]], "relaxed_in": "r²SCAN", "starting_structure": "a measured one from the Crystallography Open Database"}, "ground_state": {"method": "r²SCAN", "program": "our DFT code", "energy_above_hull_meV_per_atom": 0, "magnetic_order": "none"}, "notes_on_the_results": {"notes": ["Aligned by the mean electrostatic potential, HSE06's valence-band top lies 0.59 eV below r²SCAN's, and its conduction-band bottom 0.26 eV above r²SCAN's, whose gap is 1.86 eV with the supercell's settings. Unless it is said below, a deep level stays put while those edges move, so its depth changes by that edge's shift.", "No positive state was found to be stable in the gap (though the crossing (+1/0) lies only 0.06 eV inside the valence band).", "At a charge of −1, it has 4 Cu at 1.97 to 2.02 Å and 4 La at 3.30 to 3.34 Å, where Se had 4 Cu at 2.51 Å and 4 La at 3.33 Å. At a charge of 0, with one unpaired electron and 39% of the atoms' spin on one N, it has 4 Cu at 1.93 Å, where Se had 4 Cu at 2.51 Å and 4 La at 3.33 Å (of which 4 La are now 3.62 to 3.66 Å away), and lies 0.5 Å off the site.", "The following capture's numbers are only for information, and aren't settled, since its level may in truth be shallow. At a charge of 0 the defect can capture an electron from the conduction-band bottom, which frees 1.83 eV. The atoms then move, by 3.5 amu^½ Å in mass-weighted distance, and give 0.54 eV to phonons, so the emission peaks at 1.29 eV. Of that relaxation, 0.15 eV is the correction for the cell's size, mostly for the ions' polarisation beyond it. The motion and its forces are only those within the cell. By the forces that set off that motion, the phonons' mean energy is 21 meV, and so the Huang–Rhys factor is 25. That makes the band 0.25 eV wide at half its height in the cold, and 0.41 eV at 300 K. The two states' parabolas cross 0.76 eV up, which is the classical barrier to capture without light. Any error in HSE06's gap passes into these energies.", "Much of the conduction-band bottom lies on La, whose 4f levels r²SCAN misplaces, so the defect's levels are less sure than usual.", "At a charge of +1, where it isn't stable, the last carriers may be the band's own, which only so small a cell holds near the defect. The depth of the level (0/−1) is nearly all the valence-band top's move to HSE06's and the size correction, so it may in truth be shallow. Only the nearest neighbours are listed, so longer bonds may be left out. HSE06 often makes so wide a gap too narrow, by a few tenths of an eV or, in the widest, by over 2 eV, so levels may lie further from one edge or both than is given, and one just inside the true gap may be missed. The edges' error also passes into the formation energies of charged states, and of those with a shallow or localised carrier."]}, "run_times": {"this_property": ["Our DFT code, r²SCAN single point (8 atoms, 64 k-points): 8 s on 4 vCPUs (AMD EPYC).", "Our DFT code, HSE06 single point with band energies (8 atoms, 64 k-points, bands at 2 k-points): 39 s on 16 vCPUs (AMD EPYC).", "Our DFT code, r²SCAN single point with band energies (8 atoms, 128 k-points, bands at 4 k-points): 8 s on 4 vCPUs (AMD EPYC).", "Our DFT code, r²SCAN DFPT Γ-point phonons, permittivity and Born charges with their ground state (8 atoms, 100 k-points, further k-points of its own for the field's response): 32 s on 16 vCPUs (AMD EPYC).", "pydefect, finite-size charge corrections, 16 runs: 2 to 3 s each on 4 vCPUs (AMD EPYC), summing to 38 s.", "Its runs, timed or not, include those on the perfect crystal, and any on an element, but not those behind its hull of competing phases."]}}